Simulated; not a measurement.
{"formula": "Ag2Cr2TiS6", "space_group": "P-31m", "property": "band gap", "method": {"name": "HSE06, without phonons or spin–orbit coupling", "program": "dft", "known_error": "In our tests on 44 magnetic insulators of 3d metals, HSE06 missed the measured gap, mostly an edge of absorption, by 0.7 eV on average, and was usually too wide."}, "notes": ["Whether the gap is direct is judged in the zone of the magnetic cell, which is twice as large as the crystal's primitive cell and folds its bands.", "HSE06 can open a false gap in a magnetic chalcogenide, pnictide or intermetallic compound of V, Cr, Fe, Co or Ni that is really a metal, or make a real gap far too wide: in one of our tests three times the measured one.", "The remaining notes are on the crystal's structure and ground state.", "r²SCAN can choose the wrong magnetic order, or give one to a crystal that really has none."], "structure": {"cell": {"a": 6.037, "c": 6.423}, "sites": [["Ag", "2c", "1/3", "2/3", 0], ["Cr", "2d", "1/3", "2/3", 0.5], ["Ti", "1b", 0, 0, 0.5], ["S", "6k", 0.3338, 0, 0.2886]], "relaxed_in": "r²SCAN", "starting_structure": "a calculated one from the Alexandria database"}, "values": {"band_gap_eV": 1.41, "gap_type": "indirect", "least_direct_gap_eV": 1.48}, "ground_state": {"method": "r²SCAN", "program": "dft", "energy_above_hull_meV_per_atom": 24, "band_gap_eV": 0.76, "magnetic_order": "antiferromagnetic"}, "notes_on_the_results": {"notes": ["The remaining notes are on the crystal's structure and ground state.", "The crystal's relaxation began in space group C2/m with 11 atoms in the primitive cell, and ended within 0.03 Å of the higher symmetry of space group P-31m."]}, "run_times": {"this_property": ["HSE06 single point with band energies (22 atoms, 24 k-points, bands at 3 k-points, spin-polarised): 83 s on 16 vCPUs (AMD EPYC)."]}}